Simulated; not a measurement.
{"formula": "Sm2Mn3Cu9P7", "space_group": "P-6", "property": "optical response and colour of a metal", "method": {"name": "r²SCAN", "program": "our DFT code", "known_error": "In our tests on 21 metals, its reflectance near 633 nm missed the measured one by 4 percentage points in the median, but by 19 to 28 in copper, TiN and AuAl₂, and in an earlier test by 38 in VN."}, "notes": ["The spectrum is that of independent particles, without local fields or spin–orbit coupling. The free electrons' damping isn't calculated, but taken as 0.1 eV. The transitions between bands are smeared by 0.1 eV, and their lifetimes, which would smooth peaks and dips, are left out.", "A reflectance is a flat surface's at normal incidence, and the colour is that of its mirror reflection in daylight. They and ε are means over polarisations. The film is free-standing and has that mean ε, and the sunlight is AM1.5G. The sphere is far smaller than the wavelength, and a value for a range is a mean over photon energy.", "The lowest plasmon is taken as the first energy at which ε₁ rises through zero with an ε₂ under 2, or under 5 if that zero is sharp. The strongest peak of energy loss can lie far higher. Over 8 eV ε₁ often grazes zero, so the plasmon can be many eV wide, and another zero could have counted. Its energy hasn't been tested against measurement.", "The remaining notes are on the crystal's structure and ground state.", "Sm is calculated as trivalent, with its 4f electrons held in the core, so their moment and levels are left out. Its PAW file is pslibrary's, regenerated with an added f projector that was set by agreement with VASP.", "r²SCAN can give a metal moments that are too large, or that the real one lacks, and can choose the wrong order."], "caution": "The crystal's structure or ground state is in some doubt; see the notes after the results.", "structure": {"cell": {"a": 9.549, "c": 3.814}, "sites": [["Sm", "1a", 0, 0, 0], ["Sm", "1d", "1/3", "2/3", 0.5], ["Mn", "3j", 0.4473, 0.2077, 0], ["Cu", "3j", 0.0948, 0.7194, 0], ["Cu", "3k", 0.0426, 0.2843, 0.5], ["Cu", "3k", 0.5029, 0.4511, 0.5], ["P", "1f", "2/3", "1/3", 0.5], ["P", "3j", 0.0798, 0.4554, 0], ["P", "3k", 0.2491, 0.2104, 0.5]], "relaxed_in": "r²SCAN", "starting_structure": "a measured one from the Crystallography Open Database"}, "values": {"unscreened_plasma_energy_of_free_electrons_eV": 1.15, "least_unscreened_plasma_energy_over_polarisations_eV": 0.83, "polarisation_of_plasmon_and_onset": "along c", "lowest_plasmon_eV": 17.37, "interband_onset_eV": null, "reflectance_percent": {"450 nm": 47, "550 nm": 50, "633 nm": 50, "650 nm": 50}, "permittivity_at_633_nm": {"ε1": 9.9, "ε2": 21}, "interband_ε2": {"0.5 eV": 15, "0.75 eV": 13, "1 eV": 18, "1.25 eV": 21, "1.5 eV": 24, "2 eV": 21, "3 eV": 15, "5 eV": 8.4}, "colour_CIELAB": {"L*": 76, "a*": -1, "b*": 3, "C*": 3}, "sunlight_absorbed_by_an_opaque_piece_percent": 51, "daylight_through_a_10_nm_film_percent": 22, "width_of_hyperbolic_range_eV": 0.0, "absorption_of_a_small_sphere_in_water_um2_per_um3": {"400 to 700 nm": 12, "700 to 1350 nm": 3.3}, "mean_interband_ε2_from_800_to_2500_nm": 18}, "ground_state": {"method": "r²SCAN", "program": "our DFT code", "energy_above_hull_meV_per_atom": 0, "magnetic_order_without_4f_moments": "ferrimagnetic", "kind_of_order_is_decided_in_this_method": false}, "notes_on_the_results": {"notes": ["The free electrons' plasma energy is 1.15 eV (0.9 across c and 1.5 along c). The plasmon is given for light polarised along c, where the crystal conducts best. That polarisation's ε₁ first rises through zero at 0.35 eV, but with an ε₂ of 27 that is too damped to count as a plasmon. The lowest zero that is sharp, or has little loss, is the plasmon at 17.37 eV.", "Up to 8 eV, the mean ε₂ of the transitions between bands has a local peak of 24 at 1.5 eV. For light polarised along c, the ε₂ of the transitions between bands is already over 1 at 0.3 eV, the lowest energy that is looked at, so no onset is given. A clear window, in which it stays under 1 just above the plasmon, is looked for only where the plasmon lies under 5 eV.", "At 633 nm, depending on the polarisation, it reflects 51% across c and 48% along c, a contrast of 3 points.", "The absorption of a small sphere of it in water has no strong, clear peak between 0.5 and 5 eV, but rises to 50 μm² per μm³ by 5 eV. The sphere's plasmon needs ε₁ near −3.5 and a small ε₂.", "From 6.38 eV to 6.64 eV, ε₁ is negative for one polarisation and positive for another, and that is the widest of several such stretches. But to count as hyperbolic it has to be larger in size than ε₂ in both, and no such range is 0.05 eV wide. Within that stretch it comes nearest at 6.47 eV, where ε is −0.21 + 8.7i across c and 0.30 + 7.9i along c.", "r²SCAN puts the filled d bands of Cu too high, so any transitions from them begin too low, in a true metal by some tenths of an eV. These are the figures of the magnetic order that is given, and can change much with that order. The plasma energy and colour can be far off if the moments are false. Its magnetic order, with its orbitals, has less symmetry than the structure, and so adds to any difference between polarisations. Domains, or warmth, would average that part out. The 4f electrons of Sm are held in the core, so every transition from or to them is missing.", "The remaining notes are on the crystal's structure and ground state.", "The magnetic order is undecided, since the lowest states are too close to rank with confidence.", "A non-collinear magnetic order, of which none was calculated, is likely to be lower.", "In its magnetic order, a distortion shifts atoms by up to 0.03 Å, which is averaged out in the structure that is given."]}, "run_times": {"this_property": ["Our DFT code, r²SCAN single point with independent-particle optics (21 atoms, 468 k-points, 258 bands, k·p interpolation between the k-points, spin-polarised): 6.2 min on 16 vCPUs (AMD EPYC)."]}}